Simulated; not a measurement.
{"formula": "Hf2CoZn", "space_group": "P4/mmm", "property": "optical response and colour of a metal", "method": {"name": "r²SCAN", "program": "dft", "known_error": "In our tests on 21 metals, its reflectance near 633 nm missed the measured one by 4 percentage points in the median, but by 19 to 28 in copper, TiN and AuAl₂, and in an earlier test by 38 in VN."}, "notes": ["The spectrum is that of independent particles, without local fields or spin–orbit coupling. The free electrons' damping isn't calculated, but taken as 0.1 eV. The transitions between bands are smeared by 0.1 eV, and their lifetimes, which would smooth peaks and dips, are left out.", "A reflectance is a flat surface's at normal incidence, and the colour is that of its mirror reflection in daylight. They and ε are means over polarisations. The film is free-standing and has that mean ε, and the sunlight is AM1.5G. The sphere is far smaller than the wavelength, and a value for a range is a mean over photon energy.", "These are the figures of the magnetic order that is given, and can change much with that order. The plasma energy and colour can be far off if the moments are false.", "The lowest plasmon is taken as the first energy at which ε₁ rises through zero with an ε₂ under 2, or under 5 if that zero is sharp. The strongest peak of energy loss can lie far higher. Over 8 eV ε₁ often grazes zero, so the plasmon can be many eV wide, and another zero could have counted. Its energy hasn't been tested against measurement.", "The remaining notes are on the crystal's structure and ground state.", "r²SCAN puts the magnetic metals Cr, Fe and Co too low in energy beside many of their compounds, so one that has been made can seem unstable, most of all where that element is among its competing phases.", "r²SCAN can give a metal moments that are too large, or that the real one lacks, and can choose the wrong order."], "values": {"unscreened_plasma_energy_of_free_electrons_eV": 3.12, "polarisation_of_plasmon_and_onset": "along c", "lowest_plasmon_eV": 16.08, "interband_onset_eV": null, "reflectance_percent": {"450 nm": 49, "550 nm": 48, "633 nm": 53, "650 nm": 54}, "permittivity_at_633_nm": {"ε1": 3.5, "ε2": 23}, "interband_ε2": {"0.5 eV": 25, "0.75 eV": 14, "1 eV": 18, "1.25 eV": 23, "1.5 eV": 27, "2 eV": 22, "3 eV": 17, "5 eV": 9.3}, "colour_CIELAB": {"L*": 76, "a*": 3, "b*": 1, "C*": 3}, "sunlight_absorbed_by_an_opaque_piece_percent": 48, "daylight_through_a_10_nm_film_percent": 24, "width_of_hyperbolic_range_eV": null, "absorption_of_a_small_sphere_in_water_um2_per_um3": {"400 to 700 nm": 12, "700 to 1350 nm": 4.0}, "mean_interband_ε2_from_800_to_2500_nm": 20}, "structure": {"cell": {"a": 4.569, "c": 3.228}, "sites": [["Hf", "2e", 0, 0.5, 0.5], ["Co", "1a", 0, 0, 0], ["Zn", "1c", 0.5, 0.5, 0]], "relaxed_in": "r²SCAN", "starting_structure": "a calculated one from the Alexandria database"}, "ground_state": {"method": "r²SCAN", "program": "dft", "energy_above_hull_meV_per_atom": 56, "magnetic_order": "antiferromagnetic"}, "notes_on_the_results": {"notes": ["The free electrons' plasma energy is 3.12 eV (2.9 across c and 3.6 along c). The plasmon is given for light polarised along c, where the crystal conducts best. That polarisation's ε₁ first rises through zero at 0.80 eV, but with an ε₂ of 21 that is too damped to count as a plasmon. The lowest zero that is sharp, or has little loss, is the plasmon at 16.08 eV.", "Up to 8 eV, the mean ε₂ of the transitions between bands has a local peak of 27 at 1.6 eV. For light polarised along c, the ε₂ of the transitions between bands is already over 1 at 0.3 eV, the lowest energy that is looked at, so no onset is given. A clear window, in which it stays under 1 just above the plasmon, is looked for only where the plasmon lies under 5 eV.", "At 633 nm, depending on the polarisation, the reflectance runs from 50 to 56%, a contrast of 6 points.", "The absorption of a small sphere of it in water has no strong, clear peak between 0.5 and 5 eV, but rises to 57 μm² per μm³ by 5 eV. The sphere's plasmon needs ε₁ near −3.5 and a small ε₂.", "From 0.56 eV to 0.79 eV, ε₁ is negative for one polarisation and positive for another, and that is the widest of several such stretches. But to count as hyperbolic it has to be larger in size than ε₂ in both, and no such range is 0.05 eV wide. Within that stretch it comes nearest at 0.66 eV, where ε is −0.72 + 17i across c and −12 + 25i along c.", "The order of its spins splits polarisations that the structure makes alike, so its contrast between polarisations and any hyperbolic range may owe something to that order, and aren't given as values."]}, "run_times": {"this_property": ["r²SCAN single point with independent-particle optics (8 atoms, 1,584 k-points, 792-point k-mesh for the optics, 153 bands, k·p interpolation between the k-points, spin-polarised): 3.7 min on 16 vCPUs (Intel Xeon)."]}}